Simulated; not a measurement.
{"fragment": "SiH4", "formula": "SiH4", "covered_by": "Cl*, 14 in the cell, or 10.3 a nm²", "face": "C54-TiSi₂(111)", "about": "Part of a network of reactions for the thermal atomic layer deposition of TiSi2 on itself. The slab was cut from the crystal at rev-vdW-DF2's lattice (a = 4.805, b = 8.267, c = 8.541 Å), and is 6.9 Å thick, with its lowest 42% of atoms held and Si outermost. In rev-vdW-DF2 it had the lowest surface energy of 26 endings of 9 low-index faces that aren't polar, each in its smallest cell, at chemical potentials midway between those of the film's equilibria with its two neighbouring solids. In rev-vdW-DF2's tests of this slab with Cl, CO and an adatom, a finer k-mesh than the energies' moved an energy of adsorption by up to 0.01 eV (1.1%), a wider cell (where the site was the same) by 0.006 eV (0.5%), and more held layers by 0.04 eV (3.5%), where the percentages are of those energies' mean size. The film is taken to be this form of the crystal, though it may grow in another, or be amorphous.", "method": "Plane-wave PAW DFT in our DFT code. rev-vdW-DF2 made the structures and vibrations, from starts that learned potentials proposed, and r²SCAN+rVV10, optB88-vdW and RPBE are single points on those structures. optB88-vdW is close kin to rev-vdW-DF2, so their agreement shows little. RPBE has no dispersion, so it binds large fragments too weakly, to the slab and to each other. A star marks what is adsorbed. Energies are electronic, with no zero-point energy unless they say so. PET-MAD ran with D3 dispersion. The slab is Ti24Si48, with its lowest 30 atoms held, in a cell of 1.36 nm² by 27.5 Å, with a dipole correction. Its k-mesh is 2×2 shifted for structures and 3×3 for energies, which are extrapolated from a Gaussian smearing of 0.2 eV. Each energy had a search for lower electronic states. rev-vdW-DF2's also tested for a magnet, and the other methods have spin only where it found one. In a bond or a structure the slab's atoms are marked (s) and the layer's (l), and z is from the slab's highest atom under the layer alone. Atoms count as bonded within 1.22 times the sum of their covalent radii plus 0.1 Å, and hollows of different stacking aren't told apart. Wavenumbers are with the slab held still, so by the reduced mass the stretch of a bond to one of its atoms is too low, by up to about half where that atom is much the lighter. The layer is held still too, so the stretch of a heavy atom's bond to one of its light atoms can be several times too low. The layer's copies are spectators, and whatever the equation names is added to them. Every structure has that same count, which stay whole on the slab but are arranged anew, and its energy is taken against the layer alone, as its own search arranged it, which needn't be the lowest way. What is added can squeeze the spectators into the rest of a small cell, which can cost more than on a wide face at this coverage. Only a metal atom that is added, bare or in a complex, may bond to spectators, and not if one of its ligands is their like. Any other bond to one counts as another species, and so as another step. Whether such a layer would form, or last at a process's temperature, isn't tested here.", "the_layer_alone_in_rev-vdW-DF2": {"copies_by_their_bonds": {"Cl to 1 Si and 1 Ti": 6, "Cl to 1 Si": 6, "Cl to 1 Si and 2 Ti": 2}, "it_rebuilds_the_face": "It moves atoms of the slab by up to about 1.6 Å."}, "known_errors": ["Against 9 binding energies of H, O and small molecules on Ru, Rh and Ir, derived from measurements, the mean absolute error was 0.33 eV (29% of the mean size) in rev-vdW-DF2, 0.49 (43%) in r²SCAN+rVV10, 0.33 (29%) in optB88-vdW and 0.29 (25%) in RPBE. In rev-vdW-DF2, all of them were too strong. RPBE's error is mostly that of NH₃ and two alkanes, which it binds too weakly or not at all. In rev-vdW-DF2, 7 differences between them of over 0.2 eV (0.61 on average) were 25% off, and 100% had the right sign. So rev-vdW-DF2 missed our pass mark (0.2 eV and 25%, with differences under 50% off and 85% right in sign). Trends between faces are barely tested. No measured case had a halogen, a precursor or a large ligand, or was on Mo or a compound.", "That check is of clean faces. Among spectators only two values were checked, water's binding among O on Ru and CO's barrier to burning among O on Rh (with 0.44 of a layer, against the measured 0.5), and the mean absolute error was 0.18 eV (20% of the mean size) in rev-vdW-DF2, 0.33 (37%) in r²SCAN+rVV10, 0.18 (21%) in optB88-vdW and 0.27 (30%) in RPBE. These are too few for a pass.", "A lower arrangement may exist. A fragment that is no step's reactant has seldom had such a start.", "Of 161 random states and tops on covered faces, a search twice as long from another seed found one lower by over 0.1 eV for 29 (18%), by 1.12 eV at most, and only a higher one for 25. It found one for 1 of the 2 that had none.", "In 14 random cases with no spin in the narrower cells, VASP's r²SCAN+rVV10 gave the saddles' heights over their two ends within 0.008 eV of this program's on average (1.0% of their mean size), and 0.04 eV at worst."], "search": "The learned potential PET-MAD relaxed 56 starts, and then 48 changes to the lowest. The starts brought the free molecule down onto the layer or into a hole in it, or took its poses from the clean face, so a lower form may lie behind a barrier. One more had DFT's state on the clean face, held while the spectators settled. Some were set aside, as one of the slab's atoms left its site (5 starts). Another learned potential relaxed the lowest again. DFT relaxed 6 of the proposed structures.", "reaction": "SiH4(g) → SiH4*", "its_energy_eV": {"covered": {"rev-vdW-DF2": -0.21, "r²SCAN+rVV10": -0.2, "optB88-vdW": -0.29, "RPBE": 0.13, "range": "0.42 eV, 202% of their mean size (0.09 eV without RPBE)", "signs": "differ, but only by RPBE's"}, "clean": {"rev-vdW-DF2": -0.2, "r²SCAN+rVV10": -0.19, "optB88-vdW": -0.25, "RPBE": 0.1}}, "rise_from_the_clean_face_eV": {"rev-vdW-DF2": -0.01, "r²SCAN+rVV10": 0.0, "optB88-vdW": -0.04, "RPBE": 0.03, "range": "0.07 eV, of values near zero (0.04 eV without RPBE)", "signs": "too near zero to tell"}, "in_rev-vdW-DF2": {"bonded": "it lies clear of the slab", "bonded_on_the_clean_face": "no bond to the slab", "bonds_to_the_slab_Å": "none, and the nearest contact is 4.38 Å", "own_bonds_Å": {"Si1–H2": 1.49, "Si1–H3": 1.49, "Si1–H4": 1.49, "Si1–H5": 1.49}, "bader_charge_e": 0.01, "bader_charges_e": {"Si1": 2.62, "H2": -0.66, "H3": -0.65, "H4": -0.65, "H5": -0.66}, "work_function_eV": {"the_layer_alone": 5.57, "with_it": 5.58}, "wavenumbers_cm-1": "38 41 63 110 123 155 882 885 890 947 949 2167 2176 2178 2184", "to_the_nearest_spectators_Å": ["H3–Cl(l) 3.16", "H4–Cl(l) 3.24", "H3–Cl(l) 3.38"], "structure_Å": "Si1 0.00 0.00 3.87; H2 -0.70 0.88 4.84; H3 0.54 0.82 2.75; H4 -0.95 -1.01 3.33; H5 1.13 -0.70 4.55; Cl(l) 3.45 1.42 1.66; Cl(l) -2.56 -1.52 0.56; Cl(l) -0.10 3.49 0.78"}, "doubts": ["Some of these results are doubtful; see the notes after them."], "notes_on_the_results": {"doubts": ["SiH4*, with the layer, moves an atom of the slab by about 1.82 Å, so it doesn't simply lie on the face as that was cut.", "SiH4* on the clean face has a pose 0.14 eV lower in rev-vdW-DF2 that counts as broken, though its Si–H distance is only 1.97 Å, so its energy depends on where a bond is taken to end.", "In rev-vdW-DF2 4 of 6 starts of SiH4* on the clean face didn't stay as they were. The lowest of those became SiH3* + H*, 0.14 eV below the given state, which may be short-lived."]}, "run_times": ["a search for a fragment's layers with the learned potential PET-MAD (96 atoms): 2,036 s on 16 vCPUs (AMD EPYC).", "anneals by molecular dynamics, and relaxations with a learned potential, and not DFT (86 atoms): 77 s on one shared H100.", "relaxations with a learned potential, and not DFT, 2 runs (86 to 91 atoms): 2 s each on one shared H100.", "rev-vdW-DF2 relaxation of a slab in our DFT code, 11 runs (86 to 91 atoms): 58 to 674 s each on 16 vCPUs (AMD EPYC, Intel Xeon).", "rev-vdW-DF2 single point on a slab in our DFT code, with a search for lower electronic states, 8 runs (86 to 91 atoms): 27 to 608 s each on 16 vCPUs (AMD EPYC, Intel Xeon).", "a search for a fragment's poses with the learned potential PET-MAD (77 atoms): 201 s on 16 vCPUs (AMD EPYC).", "a search for a fragment's poses among spectators with the learned potential PET-MAD (91 atoms): 972 s on 16 vCPUs (Intel Xeon).", "a search for spectators' places around a held fragment with the learned potential PET-MAD (91 atoms): 683 s on 16 vCPUs (Intel Xeon).", "r²SCAN+rVV10 single point on a slab in our DFT code, with a search for lower electronic states, 5 runs (86 to 91 atoms): 118 to 446 s each on 16 vCPUs (AMD EPYC, Intel Xeon).", "optB88-vdW single point on a slab in our DFT code, with a search for lower electronic states, 5 runs (86 to 91 atoms): 46 to 130 s each on 16 vCPUs (AMD EPYC, Intel Xeon).", "RPBE single point on a slab in our DFT code, with a search for lower electronic states, 5 runs (86 to 91 atoms): 31 to 49 s each on 16 vCPUs (AMD EPYC, Intel Xeon).", "rev-vdW-DF2 force constants of an adsorbate by finite differences in our DFT code (91 atoms): 621 s on 16 vCPUs (Intel Xeon).", "rev-vdW-DF2 relaxation with a molecule's height held in our DFT code, with the learned potential PET-MAD choosing the steps, 2 runs (91 atoms): 70 to 174 s each on 16 vCPUs (AMD EPYC, Intel Xeon)."]}